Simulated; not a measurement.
{"formula": "Ba2MgGa3Al4", "space_group": "P-4m2", "property": "surface energy and work function", "of": {"face": "(0 0 1)", "terminations": ["half a plane of Ba, with Ga at 1.30 Å beneath it as cut", "half a plane of Ba, with Al at 1.36 Å beneath it as cut"]}, "method": {"name": "r²SCAN on a slab", "program": "dft", "known_error": "In our r²SCAN tests, work functions were 0.2 eV too low on average and up to 0.7 (37 faces of 16 crystals), and five elements' mean surface energies within 21% of measurement; compounds' are untested."}, "notes": ["The surface stress is rough: in our test on one face of a metal, it went from 0.8 to 1.9 N/m with the mesh and the thickness.", "The cut leaves half of one plane on each side, and a face that ends in a whole plane can have very different values.", "The cut breaks 19.3 Ba–Al (3.49 to 3.57 Å), 14.5 Ba–Ga (3.47 to 3.71 Å), 4.8 Ba–Mg (3.71 Å) and 4.8 Ga–Al (2.65 Å) bonds per nm², for the two new faces together.", "The slab's two sides differ, so its energy and stress are their means, and any pair of numbers is in the order of the terminations.", "The slab is bare and stoichiometric. A learned potential (PET-OMat) chose its cut and starting positions, from which r²SCAN relaxed it, with its middle held. A reconstruction may have been missed, and no other thickness was tried."], "values": {"mean_surface_energy_J_per_m2": 0.96, "work_function_eV": [2.03, 2.07], "mean_tensile_surface_stress_averaged_over_directions_N_per_m": 1.1, "outer_atoms_move_out_from_slab_middle_A": [{"Ba": -0.1}, {"Ba": -0.05}]}, "structure": {"cell": {"a": 4.547, "c": 11.352}, "sites": [["Ba", "2g", 0, 0.5, 0.258], ["Mg", "1a", 0, 0, 0], ["Ga", "1b", 0.5, 0.5, 0], ["Ga", "2g", 0, 0.5, 0.6277], ["Al", "1c", 0.5, 0.5, 0.5], ["Al", "1d", 0, 0, 0.5], ["Al", "2g", 0, 0.5, 0.8614]], "relaxed_in": "r²SCAN", "starting_structure": "a calculated one from the Alexandria database", "slab": {"atoms": 20, "thickness_A": 11.4, "surface_cell": {"a": 6.43, "b": 6.43, "gamma": 90.0}}}, "ground_state": {"method": "r²SCAN", "program": "dft", "energy_above_hull_meV_per_atom": 36, "magnetic_order": "none"}, "notes_on_the_results": {"notes": ["Another cut of this face gives 1.0 J/m², as the mean of its two sides."]}, "run_times": {"this_property": ["The learned potential PET-OMat, first guess at the structure, which DFT may not use (10 atoms): 7 s on 4 vCPUs (AMD EPYC).", "The learned potential PET-OMat, screening and relaxations of candidate slabs, 3 runs (at most 112 atoms): from 31 s (1 face) to 5.6 min (13 faces) on 16 vCPUs (AMD EPYC), summing to 6.6 min.", "r²SCAN relaxation in a fixed cell, 4 runs (cell with vacuum): from 12 s (10 atoms, 64 k-points, 4 steps) to 37 s (40 atoms, 18 k-points, 6 steps) on 16 vCPUs, summing to 1.8 min.", "r²SCAN single point, 7 runs: from 9 s (10 atoms, 900 k-points) to 91 s (30 atoms, 60 k-points, cell with vacuum) on 16 vCPUs, summing to 5.6 min.", "r²SCAN single point (10 atoms, 144 k-points, cell with vacuum): 58 s on 4 vCPUs (Intel Xeon).", "Together these used 3.8 vCPU-hours.", "These runs were for 4 cuts of its faces together."]}}